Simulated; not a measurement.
{"title": "On fluorinated wurtzite ZnO(10-10), with 11.9 F per nm², SiHCl(CH₃)₂ hands one Cl to one Zn atom, and leaves with one of the surface's halogen atoms", "sort": "barrier of a ligand exchange", "process": "A model of a step in thermal atomic layer etching. Materials and reagents are varied systematically, so this pair needn't be a known or workable etch.", "equation": "F* + SiHCl(CH₃)₂ → Cl* + SiHF(CH₃)₂", "notation": "A star marks what is bound to the surface. Each gas is the one written molecule, though some would condense or form dimers, as those of Al and Ga do strongly.", "surface": "fluorinated wurtzite ZnO(10-10), with 11.9 F per nm². The reacting atom is one of the top Zn atoms, chosen for its bonds to F. It starts with 4 F and 1 O as neighbours, of which no F is terminal. Only paths that hand the ligand to that atom were searched.", "series": [{"series": "On fluorides and fluorinated surfaces, SiHCl(CH₃)₂ hands one Cl to a metal atom, and leaves with one of the surface's halogen atoms", "what_changes": "the surface", "here": "fluorinated wurtzite ZnO(10-10), with 11.9 F per nm²"}, {"series": "On fluorinated wurtzite ZnO(10-10), with 11.9 F per nm², a reagent hands one Cl to one Zn atom, and leaves with one of the surface's halogen atoms", "what_changes": "the reagent", "here": "SiHCl(CH₃)₂"}, {"series": "On fluorinated wurtzite ZnO(10-10), with 11.9 F per nm², a compound of Si hands one Cl to one Zn atom, and leaves with one of the surface's halogen atoms", "what_changes": "the ligands that stay", "here": "SiHCl(CH₃)₂"}], "method": {"slab": "The slab was cut from the bulk crystal, with 4 bilayers, of which the lowest 2 are held. Some of the top layer's O were each exchanged for two F, at places that were sought with the learned potential PET-MAD and ranked in r²SCAN+rVV10. That layer is an oxyfluoride, with about a quarter of the F below the surface. Its back has the same ending, which is held too. For this record DFT relaxed all but the 72 held atoms of the slab's 144 (Zn₆₄O₄₈F₃₂), in a periodic cell of 12.23 by 12.23 Å at 116° (1.34 nm²) that is 30 Å high.", "dft": "Plane-wave PAW DFT, with a cutoff of 570 eV (around which the plane waves fade out), the Γ point alone, Gaussian smearing of 0.02 eV and a dipole correction. Each gas is one molecule in a box, at the same cutoff. Structures were converged on r²SCAN+rVV10's own forces, to 0.03 eV/Å unless a doubt says otherwise, by our optimiser, in which a learned potential only chooses the next point. Each energy is then a single point with a search for lower electronic states, magnetic ones included. The values in HSE06-D3(BJ), rev-vdW-DF2, RPBE and ωB97M-V are such single points on r²SCAN+rVV10's structures, and not those methods' own minima or saddles. RPBE has no dispersion term, so can put a state that dispersion binds, as it does a large adsorbed molecule, far too high.", "search": "Paths were searched with the potential PET-MAD (PET-MAD-S 1.6, learned from r²SCAN without spin), with D3(BJ) added. From 16 choices of reacting atoms it relaxed 224 poses with the bonds half made, tried to climb from 36 of them to saddles, and drove the bonds from 20 other starts, and found 22 paths, repeats included. The choices were of these sorts: Si goes to a bridging F of the same Zn atom; Si goes to a bridging F that isn't bonded to that Zn atom. 7 of the lowest paths were then tried in DFT. The record gives one that runs downhill from the gas if there is one, and otherwise the lowest, preferring those without side reactions. Each saddle has a negative curvature in DFT, and was followed down on both sides. A lower path, or another reaction altogether, may exist. Any barrier between the gas and the path's start wasn't searched for in DFT. Where a path's products lie above its saddle, it was ranked mostly by their energy in the potential. The potential also searched for deeper bound states, from about 30 starts in which the ligand had already passed.", "zero_point_terms": "They are harmonic, from the vibrations of 20 atoms at and around the reacting bonds, with all the others held.", "warnings": "The optimiser's points go through the program's interface for dynamics, which can warn of a trajectory's energy whenever the search jumps to an unrelated structure. A real change of electronic state at a given structure shows against its single point, and is then listed as a doubt."}, "known_errors": ["This sort missed our check against the temperatures at which chlorosilanes begin to exchange Cl for F on fluoride powders, which tests only an order. Over 14 cases, the path's highest point over the free reagent in r²SCAN+rVV10 put 16 of 22 like pairs (73%) in the measured order, where the mark was 75% and chance gives 50%. No other reagent or sort of surface was tested. Si(CH₃)₄, which doesn't react, lay above SiCl₄ on 5 of the 5 fluorides that have both values, where the mark was 5 of 6. No single step's measured barrier was found.", "A search with twice the effort and another seed led DFT to a highest saddle or a product over 0.1 eV lower in 8 of 28 repeated cases (by up to 1.19 eV), and to another sort of outcome in 3. On bare oxides alone, it found a lower one in 4 of 7. A finer k-mesh changed 14 cases' energies by 0.003 eV on average (0.4% of their mean size), and by at most 0.01.", "Molecules and crystals passed our check of the changes between like cases, against measured or tabulated enthalpies, which include the vibrations that these energies lack. r²SCAN+rVV10's mean errors, with their shares of the enthalpies' mean size, were 0.17 eV (5%) for 19 sublimations of halides, 0.10 eV (9%) for 13 gaseous dimers and adducts, 0.31 eV (33%) for 9 gas reactions that each exchange two to four F for Cl (half of it from InF₃ alone) and 0.33 eV (35%) for 4 reactions that form gaseous acetylacetonates. In the first two groups its values mostly lie above the enthalpies. On r²SCAN+rVV10's structures the four shares were 4, 8, 50 and 52% in HSE06-D3(BJ); 11, 10, 39 and 46% in rev-vdW-DF2; 43, 42, 41 and 53% in RPBE; 4, 5, 35 and 24% in ωB97M-V.", "Energies are electronic ones, extrapolated to no smearing, with no zero-point, thermal or entropy terms and no spin–orbit coupling. They hold for this slab and coverage, and the slab's size wasn't varied for this case."], "doubts": ["Some of these results are doubtful; see the notes after them."], "reacting_bonds": {"site_and_mechanism": "Si goes to a bridging F of the same Zn atom", "bonds_to_form": ["Cl147–Zn131", "Si145–F144"], "bonds_to_break": ["Si145–Cl147"], "bonds_free_to_break_or_stay": ["F144–Zn131", "F144–Zn133"]}, "outcome": "One saddle was found on the path. Off this path, a larger rise is the leaving molecule's desorption (with any later settling of the surface), after the exchange, from the most strongly bound state that a separate search found.", "values": [{"quantity": "barrier", "definition": "The energy of the saddle less that of the path's start.", "eV": {"r²SCAN+rVV10": 0.52, "HSE06-D3(BJ)": 0.55, "rev-vdW-DF2": 0.52, "RPBE": 0.6, "ωB97M-V": 0.53}, "agreement": "The slab's 4 methods with dispersion span 0.03 eV, or 6% of r²SCAN+rVV10's value.", "zero_point_term_to_add_eV": {"r²SCAN+rVV10": 0.0}}, {"quantity": "saddle's energy from the gas", "definition": "The energy of the saddle less that of the reactants apart. It's negative where the saddle lies below the gas's level.", "eV": {"r²SCAN+rVV10": -0.11, "HSE06-D3(BJ)": -0.03, "rev-vdW-DF2": 0.09, "RPBE": 1.09, "ωB97M-V": -0.08}, "agreement": "The slab's 4 methods with dispersion disagree on the sign, and span 0.20 eV, or 182% of r²SCAN+rVV10's value. RPBE, without dispersion, has the opposite sign to r²SCAN+rVV10.", "zero_point_term_to_add_eV": {"r²SCAN+rVV10": 0.02}}, {"quantity": "reverse barrier", "definition": "The energy of the saddle less that of the path's end.", "eV": {"r²SCAN+rVV10": 0.97, "HSE06-D3(BJ)": 0.94, "rev-vdW-DF2": 0.89, "RPBE": 0.73, "ωB97M-V": 0.97}, "agreement": "The slab's 4 methods with dispersion span 0.08 eV, or 8% of r²SCAN+rVV10's value.", "zero_point_term_to_add_eV": {"r²SCAN+rVV10": 0.0}}, {"quantity": "largest rise", "definition": "Each method's own largest rise from one state to a later one, between the reactants and the products, among the path's states that it calculated. In r²SCAN+rVV10 it's from the path's start to the saddle.", "eV": {"r²SCAN+rVV10": 0.52, "HSE06-D3(BJ)": 0.55, "rev-vdW-DF2": 0.52, "RPBE": 1.09, "ωB97M-V": 0.53}, "agreement": "The slab's 4 methods with dispersion span 0.03 eV, or 6% of r²SCAN+rVV10's value.", "zero_point_term_to_add_eV": {"r²SCAN+rVV10": 0.0}}, {"quantity": "adsorption energy", "definition": "The energy of the path's start less that of the reactants apart. It's negative where the gas binds, before it reacts. Only places near the reacting sites were searched.", "eV": {"r²SCAN+rVV10": -0.63, "HSE06-D3(BJ)": -0.58, "rev-vdW-DF2": -0.43, "RPBE": 0.5, "ωB97M-V": -0.61}, "agreement": "The slab's 4 methods with dispersion agree on the sign, and span 0.20 eV, or 32% of r²SCAN+rVV10's value. RPBE, without dispersion, has the opposite sign to r²SCAN+rVV10.", "zero_point_term_to_add_eV": {"r²SCAN+rVV10": 0.02}}, {"quantity": "reaction energy", "definition": "The energy of the products apart less that of the reactants apart. It's negative where the step releases energy. The surface after was relaxed from this path's end, and may not be in its lowest form.", "eV": {"r²SCAN+rVV10": -0.93, "HSE06-D3(BJ)": -0.95, "rev-vdW-DF2": -0.89, "RPBE": -0.75, "ωB97M-V": -0.91}, "agreement": "The slab's 4 methods with dispersion agree on the sign, and span 0.06 eV, or 6% of r²SCAN+rVV10's value. RPBE, without dispersion, has the same sign as r²SCAN+rVV10.", "zero_point_term_to_add_eV": {"r²SCAN+rVV10": 0.0}}, {"quantity": "reaction energy before anything leaves", "definition": "The energy of the path's end less that of the reactants apart.", "eV": {"r²SCAN+rVV10": -1.08, "HSE06-D3(BJ)": -0.97, "rev-vdW-DF2": -0.8, "RPBE": 0.36, "ωB97M-V": -1.05}, "agreement": "The slab's 4 methods with dispersion agree on the sign, and span 0.28 eV, or 26% of r²SCAN+rVV10's value. RPBE, without dispersion, has the opposite sign to r²SCAN+rVV10.", "zero_point_term_to_add_eV": {"r²SCAN+rVV10": 0.02}}, {"quantity": "desorption energy of what leaves", "definition": "The energy of the products apart less that of the path's end. It includes the surface's relaxation afterwards, and no barrier to it was searched for.", "eV": {"r²SCAN+rVV10": 0.15, "HSE06-D3(BJ)": 0.02, "rev-vdW-DF2": -0.08, "RPBE": -1.12, "ωB97M-V": 0.14}, "agreement": "The slab's 4 methods with dispersion disagree on the sign, and span 0.23 eV, or 153% of r²SCAN+rVV10's value. RPBE, without dispersion, has the opposite sign to r²SCAN+rVV10.", "zero_point_term_to_add_eV": {"r²SCAN+rVV10": -0.02}}, {"quantity": "energy of the deepest bound state that a separate search found", "definition": "From the reactants apart. The potential proposed it, and DFT relaxed it. The way into it wasn't calculated. In it the exchange is done, and the molecule that is to leave is still adsorbed. It has the bonds Zn131–Cl147 2.30, Zn132–F144 2.24, Zn133–Cl147 2.30, F144–Si145 1.66, Si145–H146 1.48, Si145–C148 1.85 and Si145–C152 1.84 Å.", "eV": {"r²SCAN+rVV10": -1.66, "HSE06-D3(BJ)": -1.62, "rev-vdW-DF2": -1.39, "RPBE": -0.43, "ωB97M-V": -1.62}, "agreement": "The slab's 4 methods with dispersion agree on the sign, and span 0.27 eV, or 16% of r²SCAN+rVV10's value. RPBE, without dispersion, has the same sign as r²SCAN+rVV10."}, {"quantity": "rise from that state", "definition": "The energy of the leaving gas and the surface after the step, less that state's. It is the leaving molecule's desorption (with any later settling of the surface), after the exchange, from the most strongly bound state that a separate search found. It matters only if the molecule reaches that state. The other values count from the path's own states.", "eV": {"r²SCAN+rVV10": 0.73, "HSE06-D3(BJ)": 0.67, "rev-vdW-DF2": 0.51, "RPBE": -0.32, "ωB97M-V": 0.71}, "agreement": "The slab's 4 methods with dispersion span 0.22 eV, or 30% of r²SCAN+rVV10's value. RPBE, without dispersion, has the opposite sign to r²SCAN+rVV10."}], "rate_constants": {"about": "log₁₀ of rates in s⁻¹ over one saddle at one site, by harmonic transition-state theory. Each takes its method's energies, and r²SCAN+rVV10's quantum vibrations of the atoms that the zero-point terms cover, with those under 50 cm⁻¹ raised to that. The spread is that of the methods with dispersion. It isn't the whole error, since tunnelling, other paths, anharmonic motion and the other atoms' entropy are left out. None is given where a barrier is too low for the theory, or from a molecule that the method binds by under 3kT. They haven't been checked against measurements, and aren't rates of growth or etching.", "tables": [{"of": "From the gas over the saddle. It's for a free site and an ideal gas at 1 Torr, and holds while adsorbed molecules mostly desorb again. None is given where they would mostly fill the site.", "rates": [{"celsius": 150, "log10_per_second": {"r²SCAN+rVV10": 1.2, "HSE06-D3(BJ)": 0.2, "rev-vdW-DF2": -1.2, "RPBE": -13.2, "ωB97M-V": 0.8}, "spread_in_decades": 2.4}, {"celsius": 250, "log10_per_second": {"r²SCAN+rVV10": 1.1, "HSE06-D3(BJ)": 0.3, "rev-vdW-DF2": -0.8, "RPBE": -10.5, "ωB97M-V": 0.8}, "spread_in_decades": 1.9}, {"celsius": 350, "log10_per_second": {"r²SCAN+rVV10": 1.1, "HSE06-D3(BJ)": 0.4, "rev-vdW-DF2": -0.5, "RPBE": -8.7, "ωB97M-V": 0.8}, "spread_in_decades": 1.6}]}, {"of": "From the path's start over the saddle. The molecule can desorb instead, so this doesn't rank gases by how readily they react.", "rates": [{"celsius": 150, "log10_per_second": {"r²SCAN+rVV10": 6.1, "HSE06-D3(BJ)": 5.7, "rev-vdW-DF2": 6.0, "RPBE": null, "ωB97M-V": 6.0}, "spread_in_decades": 0.4}, {"celsius": 250, "log10_per_second": {"r²SCAN+rVV10": 7.3, "HSE06-D3(BJ)": 6.9, "rev-vdW-DF2": 7.2, "RPBE": null, "ωB97M-V": 7.2}, "spread_in_decades": 0.4}, {"celsius": 350, "log10_per_second": {"r²SCAN+rVV10": 8.1, "HSE06-D3(BJ)": 7.8, "rev-vdW-DF2": 8.0, "RPBE": null, "ωB97M-V": 8.0}, "spread_in_decades": 0.3}]}, {"of": "Backwards from the path's end over the saddle. The molecule can desorb instead, so this doesn't rank gases by how readily they react.", "rates": [{"celsius": 150, "log10_per_second": {"r²SCAN+rVV10": 0.8, "HSE06-D3(BJ)": null, "rev-vdW-DF2": null, "RPBE": null, "ωB97M-V": 0.7}}]}]}, "states": {"about": "All of these are r²SCAN+rVV10's, unless a key names another method. An atom's number is its place in the cell, and a bonded neighbour is any atom within about 1.3 times the sum of the covalent radii, which at a saddle can be a mere contact. Energies count from the surface before the step, with any arriving gas far away. An imaginary wavenumber is from DFT's curvature along a direction that the optimiser's model gave, so its size is a lower limit. A slab's gap and edges are those of the whole thin slab at its k-points, surface states and underside included, so they aren't the material's own. Where a molecule has no bound empty level, its LUMO is a state of its box. The dipole is the whole cell's, and is positive where its positive end is on top.", "in_order": [{"state": "the surface before the step", "is": "a minimum", "lengths_Å": {"F144–Zn131": 1.94, "F144–Zn133": 1.94}, "bonded_neighbours_Å": {"Zn131": "F139 1.92, F144 1.94, F122 2.08, F107 2.23, O117 2.01", "Zn133": "O125 1.90, O117 2.09, F144 1.94, F138 1.95", "F144": "Zn131 1.94, Zn133 1.94"}, "bader_charges_e": {"Zn131": 1.46, "Zn133": 1.41, "F144": -0.74}, "gap_eV": {"r²SCAN+rVV10": 1.79, "HSE06-D3(BJ)": 3.08}, "band_edges_from_the_vacuum_eV": {"r²SCAN+rVV10": {"highest_filled": -7.93, "lowest_empty": -6.14}, "HSE06-D3(BJ)": {"highest_filled": -8.88, "lowest_empty": -5.8}}, "dipole_e_Å": -0.04}, {"state": "the arriving gas", "is": "a molecule of SiC₂H₇Cl", "lengths_Å": {"Si145–Cl147": 2.07}, "bonded_neighbours_Å": {"Si145": "H146 1.48, C148 1.86, C152 1.86, Cl147 2.07", "Cl147": "Si145 2.07"}, "bader_charges_e": {"Si145": 2.92, "Cl147": -0.8}, "homo_lumo_gap_eV": {"r²SCAN+rVV10": 7.35, "HSE06-D3(BJ)": 7.63}}, {"state": "the path's start", "is": "a minimum", "energy_eV": -0.63, "lengths_Å": {"Cl147–Zn131": 2.71, "Si145–F144": 3.3, "Si145–Cl147": 2.13, "F144–Zn131": 1.96, "F144–Zn133": 1.94}, "bonded_neighbours_Å": {"Zn131": "F139 1.92, F144 1.96, F122 2.15, F107 2.31, O117 2.04, Cl147 2.71", "Zn133": "O125 1.90, O117 2.06, F144 1.94, F138 1.95", "F144": "Zn133 1.94, Zn131 1.96", "Si145": "H146 1.48, C152 1.85, C148 1.85, Cl147 2.13", "Cl147": "Si145 2.13, Zn131 2.71"}, "bader_charges_e": {"Zn131": 1.45, "Zn133": 1.4, "F144": -0.76, "Si145": 2.9, "Cl147": -0.76, "sum over the atoms from the gas": 0.09}, "gap_eV": {"r²SCAN+rVV10": 1.81, "HSE06-D3(BJ)": 3.1}, "dipole_e_Å": 0.52}, {"state": "the saddle", "is": "a saddle", "energy_eV": -0.11, "lengths_Å": {"Cl147–Zn131": 2.35, "Si145–F144": 1.91, "Si145–Cl147": 2.47, "F144–Zn131": 2.18, "F144–Zn133": 2.06}, "angles_deg": {"Si145–Cl147–Zn131": 88, "F144–Zn131–Cl147": 72, "Cl147–Si145–F144": 74, "Zn131–F144–Si145": 110, "Zn133–F144–Si145": 128}, "imaginary_wavenumber_per_cm": 146, "bonded_neighbours_Å": {"Zn131": "F139 1.95, F122 2.15, F144 2.18, F107 2.20, O117 2.05, Cl147 2.35", "Zn133": "O125 1.89, O117 1.99, F138 1.93, F144 2.06", "F144": "Si145 1.91, Zn133 2.06, Zn131 2.18", "Si145": "H146 1.49, C152 1.85, C148 1.86, F144 1.91, Cl147 2.47", "Cl147": "Zn131 2.35, Si145 2.47"}, "bader_charges_e": {"Zn131": 1.42, "Zn133": 1.39, "F144": -0.85, "Si145": 2.92, "Cl147": -0.66}, "gap_eV": {"r²SCAN+rVV10": 1.65, "HSE06-D3(BJ)": 2.58}, "dipole_e_Å": 0.28}, {"state": "the path's end", "is": "a minimum", "energy_eV": -1.08, "lengths_Å": {"Cl147–Zn131": 2.28, "Si145–F144": 1.67, "Si145–Cl147": 4.14, "F144–Zn131": 2.38, "F144–Zn133": 2.26}, "bonded_neighbours_Å": {"Zn131": "F139 1.95, F122 2.14, F107 2.16, O117 2.07, Cl147 2.28", "Zn133": "O125 1.90, O117 1.94, F138 1.93, F144 2.26", "F144": "Si145 1.67, Zn133 2.26", "Si145": "H146 1.48, F144 1.67, C148 1.84, C152 1.84", "Cl147": "Zn131 2.28, Zn113 2.52"}, "bader_charges_e": {"Zn131": 1.4, "Zn133": 1.38, "F144": -0.89, "Si145": 3.0, "Cl147": -0.62}, "gap_eV": {"r²SCAN+rVV10": 1.81, "HSE06-D3(BJ)": 3.08}, "dipole_e_Å": 0.54, "other_bonds_since_the_reactants": "Zn113–Cl147 formed"}, {"state": "the surface after the step", "is": "a minimum", "lengths_Å": {"Cl147–Zn131": 2.29}, "bonded_neighbours_Å": {"Zn131": "F139 1.94, F122 2.08, F107 2.20, O117 2.02, Cl147 2.29", "Zn133": "O125 1.90, O117 2.10, F138 1.96, Cl147 2.28", "Cl147": "Zn133 2.28, Zn131 2.29"}, "bader_charges_e": {"Zn131": 1.39, "Zn133": 1.34, "Cl147": -0.58}, "gap_eV": {"r²SCAN+rVV10": 1.79, "HSE06-D3(BJ)": 3.07}, "band_edges_from_the_vacuum_eV": {"r²SCAN+rVV10": {"highest_filled": -7.9, "lowest_empty": -6.11}, "HSE06-D3(BJ)": {"highest_filled": -8.85, "lowest_empty": -5.78}}, "dipole_e_Å": -0.02, "other_bonds_since_the_reactants": "Zn133–Cl147 formed"}, {"state": "the leaving gas", "is": "a molecule of SiC₂H₇F", "lengths_Å": {"Si145–F144": 1.61}, "bonded_neighbours_Å": {"F144": "Si145 1.61", "Si145": "H146 1.49, F144 1.61, C152 1.85, C148 1.85"}, "bader_charges_e": {"F144": -0.88, "Si145": 3.03}, "homo_lumo_gap_eV": {"r²SCAN+rVV10": 7.66, "HSE06-D3(BJ)": 8.0}}]}, "structures": {"about": "Positions in Å of the reacting groups and the atoms that hold them, with the vacuum along +z. The minima and saddles are r²SCAN+rVV10's. The slab is periodic in its plane, so two bonded atoms may be printed a cell apart.", "the path's start": "F107 -1.10 4.80 15.88; Zn113 -0.94 8.28 16.21; O117 0.61 7.14 16.34; F122 1.87 4.49 16.87; O125 3.69 7.17 17.05; Zn131 0.19 5.61 17.62; Zn133 2.04 7.90 17.62; F138 2.54 9.67 18.27; F139 -0.71 4.05 18.29; F144 1.34 6.58 18.87; Si145 -0.99 7.76 20.89; H146 -2.26 8.17 21.53; Cl147 -1.72 6.75 19.16; C148 0.02 9.21 20.37; H149 1.06 8.92 20.18; H150 -0.37 9.69 19.47; H151 0.03 9.96 21.17; C152 -0.07 6.51 21.89; H153 0.32 6.97 22.80; H154 -0.71 5.67 22.18; H155 0.78 6.12 21.32", "the saddle": "F107 -1.11 4.87 15.86; Zn113 -0.95 8.27 16.27; O117 0.66 7.17 16.31; F122 1.80 4.52 16.85; O125 3.71 7.18 17.04; Zn131 0.09 5.63 17.53; Zn133 2.05 7.96 17.51; F138 2.49 9.68 18.28; F139 -0.78 4.04 18.26; F144 1.61 6.47 18.86; Si145 0.90 6.66 20.63; H146 -0.17 7.10 21.57; Cl147 -0.99 7.04 19.08; C148 2.28 7.85 21.00; H149 3.23 7.55 20.57; H150 2.05 8.86 20.64; H151 2.38 7.92 22.08; C152 1.15 4.85 20.95; H153 1.15 4.68 22.02; H154 0.33 4.27 20.53; H155 2.09 4.48 20.52", "the path's end": "F107 -1.12 4.82 15.87; Zn113 -1.02 8.22 16.42; O117 0.68 7.19 16.29; F122 1.80 4.55 16.89; O125 3.68 7.20 17.05; Zn131 0.05 5.63 17.49; Zn133 2.04 8.10 17.34; F138 2.55 9.68 18.32; F139 -0.67 4.01 18.32; F144 1.71 6.53 18.94; Si145 2.32 6.10 20.44; H146 1.33 6.65 21.38; Cl147 -1.28 7.07 18.64; C148 3.96 6.93 20.55; H149 4.62 6.60 19.74; H150 3.85 8.02 20.47; H151 4.45 6.71 21.50; C152 2.33 4.26 20.42; H153 2.53 3.87 21.43; H154 1.37 3.86 20.10; H155 3.12 3.87 19.77", "the deeper bound state": "F107 -1.08 4.83 15.80; O117 0.63 7.16 16.26; F122 1.71 4.56 16.66; O125 3.60 7.20 17.07; Zn131 0.13 5.59 17.42; Zn132 4.62 2.86 17.56; Zn133 1.95 7.96 17.64; F138 2.52 9.72 18.28; F139 -0.95 4.19 18.23; F144 3.10 3.99 18.76; Si145 2.99 3.66 20.39; H146 3.95 2.57 20.63; Cl147 0.76 6.83 19.25; C148 1.25 3.11 20.63; H149 0.53 3.90 20.40; H150 1.03 2.25 19.99; H151 1.08 2.80 21.67; C152 3.50 5.20 21.27; H153 3.58 5.00 22.34; H154 4.47 5.53 20.91; H155 2.78 6.01 21.13"}, "notes_on_the_results": {"doubts": ["DFT also converged a saddle 0.21 eV lower, on a proposed path that it didn't follow. That may belong to only a part of the step or lead to a poorer product, or the barrier may be that much lower."]}, "run_times": ["search for a molecule's low forms with the learned potential OrbMol-v2, 2 runs (11 atoms): 16 s each on 8 vCPUs (AMD EPYC).", "search for the step's paths with the learned potential PET-MAD and D3(BJ) (155 atoms): 4,404 s on 16 vCPUs (Intel Xeon).", "r²SCAN+rVV10 relaxation, with the learned potential PET-MAD choosing the steps, 13 runs (144 to 155 atoms): 44 to 194 s each on 16 vCPUs (AMD EPYC).", "r²SCAN+rVV10 single point, with a search for lower electronic states, 16 runs (144 to 155 atoms): 71 to 223 s each on 16 vCPUs (AMD EPYC, Intel Xeon).", "r²SCAN+rVV10 relaxation of a molecule in the DFT code, with the learned potential PET-MAD choosing the steps, 3 runs (11 atoms): 23 to 59 s each on 8 vCPUs (AMD EPYC).", "r²SCAN+rVV10 single point of a molecule in the DFT code, with a search for lower electronic states, 5 runs (11 atoms): 29 to 48 s each on 8 vCPUs (AMD EPYC).", "r²SCAN+rVV10 search for saddles and their ends in the DFT code, with the learned potential PET-MAD choosing the steps (155 atoms): 2,299 s on 16 vCPUs (AMD EPYC).", "rev-vdW-DF2 single point of a molecule in the DFT code, with a search for lower electronic states, 4 runs (11 atoms): 20 to 37 s each on 8 vCPUs (AMD EPYC).", "RPBE single point of a molecule in the DFT code, with a search for lower electronic states, 4 runs (11 atoms): 12 to 19 s each on 8 vCPUs (AMD EPYC).", "HSE06-D3(BJ) single point of a molecule in the DFT code, with a search for lower electronic states, 4 runs (11 atoms): 26 to 38 s each on 8 vCPUs (AMD EPYC).", "ωB97M-V single point of a molecule in the DFT code, with a search for lower electronic states, 2 runs (11 atoms): 90 to 133 s each on 8 vCPUs (AMD EPYC).", "rev-vdW-DF2 single point, with a search for lower electronic states, 4 runs (144 to 155 atoms): 48 to 108 s each on 16 vCPUs (AMD EPYC).", "RPBE single point, with a search for lower electronic states, 4 runs (144 to 155 atoms): 33 to 128 s each on 16 vCPUs (AMD EPYC, Intel Xeon).", "HSE06-D3(BJ) single point, with a search for lower electronic states, 3 runs (144 to 155 atoms): 15 to 27 s each on one H100.", "ωB97M-V single point, with a search for lower electronic states, 2 runs (144 to 155 atoms): 29 to 40 s each on one H100.", "rev-vdW-DF2 single points on 4 structures in the DFT code, with a search for lower electronic states (155 atoms): 393 s on 16 vCPUs (AMD EPYC).", "RPBE single points on 4 structures in the DFT code, with a search for lower electronic states (155 atoms): 309 s on 16 vCPUs (AMD EPYC).", "HSE06-D3(BJ) single points on 4 structures in the DFT code, with a search for lower electronic states (155 atoms): 85 s on one H200.", "ωB97M-V single points on 4 structures in the DFT code, with a search for lower electronic states (155 atoms): 135 s on one H200.", "r²SCAN+rVV10 force constants by finite differences in the DFT code, 5 runs (144 to 155 atoms): 589 to 1,831 s each on 16 vCPUs (AMD EPYC).", "r²SCAN+rVV10 force constants by finite differences in the DFT code, 2 runs (11 atoms): 246 to 423 s each on 8 vCPUs (AMD EPYC).", "search for bound states with the learned potential PET-MAD and D3(BJ) (155 atoms): 493 s on 16 vCPUs (AMD EPYC).", "HSE06-D3(BJ) single point, with a search for lower electronic states (144 atoms): 15 s on one H200.", "ωB97M-V single point, with a search for lower electronic states, 2 runs (144 atoms): 29 to 31 s each on one H200.", "search for low forms with the learned potential PET-MAD and D3(BJ) (144 atoms): 975 s on 16 vCPUs (AMD EPYC).", "r²SCAN+rVV10 relaxation of a molecule in the DFT code, with the learned potential OrbMol-v2 choosing the steps, 2 runs (11 atoms): 19 to 21 s each on 16 vCPUs (AMD EPYC).", "a run of the DFT code that needed more memory, 2 runs (11 atoms): 24 to 42 s each on 8 vCPUs (AMD EPYC).", "ωB97M-V single point of a molecule in the DFT code, with a search for lower electronic states (11 atoms): 19 s on one H100.", "ωB97M-V single point of a molecule in the DFT code, with a search for lower electronic states (11 atoms): 17 s on one H200."]}